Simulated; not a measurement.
{"formula": "Ca9CdO10", "space_group": "C2/m", "property": "point defect", "of": {"defect": "F on O's site", "site": ["O", "8j", 0.2481, 0.1006, 0.248]}, "method": {"name": "r²SCAN supercell at one k-point, searched from several starting structures in PBEsol, corrected for its size, and set against HSE06's band edges", "program": "VASP 6.6.1, with our DFT code for the band edges and the permittivity, and pydefect 0.10.1 for the correction"}, "notes": ["Charges from +1 to −1 were calculated, in a supercell of 60 atoms whose images lie 9.6 Å apart. There, at one mean-value k-point, away from Γ, VASP relaxed 13 defect structures with PBEsol, and then, with r²SCAN, the best at each charge that the defect held. A relaxation stops, often at its first step in the second functional, once it is predicted to gain under 4 meV more in the first or 8 meV in the second, and that gain is counted. One that runs out of steps may have up to 50 meV left. The size correction (after Kumagai and Oba) uses a static permittivity of 14.3. Of three sites it is on the one that is lowest at a charge of +1, by 0.04 and 0.05 eV in PBEsol. Its other charges were started only there, and on another site its levels may differ.", "The remaining notes are on the crystal's structure and ground state.", "The gap in r²SCAN is typically 20 to 30% too narrow, by our tests."], "caution": "Some of these results are doubtful; see the notes after them.", "values": {"host_band_gap_eV": 5.09, "stable_charges": null, "transition_levels": [{"charges": "+1/0", "above_valence_band_eV": null, "below_conduction_band_eV": null}, {"charges": "0/-1", "above_valence_band_eV": null, "below_conduction_band_eV": null}], "formation_energy_with_fermi_level_at_valence_band_top_eV": {"+1": -2.0, "0": null, "-1": 6.81}, "formation_energy_with_fermi_level_in_mid_gap_eV": 0.55, "growth_for_these_energies": {"favours_the_defect": "most", "chemical_potentials_from_elements_at_0_K_eV": {"F": -4.46, "O": -2.62}, "in_equilibrium_with": ["elemental Cd", "solid Ca₁₀CdO₁₁ (structure by analogy)", "solid Ca₅CdO₆ from OQMD", "solid CaF₂ from the Materials Project"]}, "unpaired_electrons": {"+1": 0, "0": 1, "-1": 0}}, "structure": {"cell": {"a": 5.859, "b": 16.909, "c": 5.859, "beta": 109.48}, "sites": [["Ca", "2a", 0, 0, 0], ["Ca", "4g", 0, 0.2006, 0], ["Ca", "4g", 0, 0.4008, 0], ["Ca", "4h", 0, 0.0994, 0.5], ["Ca", "4h", 0, 0.301, 0.5], ["Cd", "2d", 0, 0.5, 0.5], ["O", "4i", 0.2477, 0, 0.7522], ["O", "8j", 0.2481, 0.1006, 0.248], ["O", "8j", 0.2501, 0.1998, 0.75]], "relaxed_in": "r²SCAN", "starting_structure": "a guess, made by putting other elements into another crystal's structure, and relaxing or resizing it with learned potentials"}, "ground_state": {"method": "r²SCAN", "program": "our DFT code", "energy_above_hull_meV_per_atom": 0, "magnetic_order": "none"}, "notes_on_the_results": {"notes": ["Aligned by the mean electrostatic potential, HSE06's valence-band top lies 0.70 eV below r²SCAN's, and its conduction-band bottom 0.22 eV above r²SCAN's, whose gap is 4.17 eV with the supercell's settings. Unless it is said below, a deep level stays put while those edges move, so its depth changes by that edge's shift.", "The charges' crossing (+1/−1) lies 4.40 eV above the valence-band top.", "At a charge of +1, it has 5 Ca at 2.39 to 2.48 Å and 1 Cd at 2.69 Å, where O had 5 Ca at 2.39 Å and 1 Cd at 2.41 Å. At a charge of −1, it has 5 Ca at 2.12 to 2.49 Å, where O had 5 Ca at 2.39 Å and 1 Cd at 2.41 Å (of which 1 Cd is now 2.80 Å away), and lies 0.5 Å off the site. At a charge of 0 the defect has the localised electron. 40% of its orbital is on one Cd, with 39% in all on four O nearby. The Cd's 5 bonds to O, of 2.27 to 2.39 Å, lengthen by between 0.11 and 0.19 Å.", "The following capture's numbers are only for information, and aren't settled, since the energy of one of its two charges isn't. At a charge of 0 the defect can capture a hole from the valence-band top, which frees 3.85 eV. The atoms then move, by 2.3 amu^½ Å in mass-weighted distance, and give 1.33 eV to phonons, so the emission peaks at 2.52 eV. Of that relaxation, 0.44 eV is the correction for the cell's size, mostly for the ions' polarisation beyond it. The motion and its forces are only those within the cell. By the forces that set off that motion, the phonons' mean energy is 50 meV, and so the Huang–Rhys factor is 27. That makes the band 0.61 eV wide at half its height in the cold, and 0.70 eV at 300 K. The two states' parabolas cross 1.2 eV up, which is the classical barrier to capture without light. Any error in HSE06's gap passes into these energies.", "At a charge of 0 the electron is loosely trapped. In our tests such ones came out up to 1.1 eV deeper than in HSE06, so that charge's energy and levels aren't settled.", "These numbers aren't settled, and are only for information. The charges that came out stable are +1, 0 and −1. With the Fermi level at the valence-band top, the formation energy came out at 1.85 eV at a charge of 0. A localised carrier's energy is from an orbital of the distorted cell without it, and moves with its band edge from r²SCAN to HSE06. Counted from the valence-band top, the runs put the level (+1/0) at 3.85 eV and the level (0/−1) at 4.96 eV.", "F₂ and O₂ are taken as no richer than at 1000 K and 1 bar, and all else is at 0 K. With the Fermi level less than 2.00 eV above the valence-band top its energy is below zero, so it would form until it had pushed the Fermi level back.", "Only the nearest neighbours are listed, so longer bonds may be left out. HSE06 often makes so wide a gap too narrow, by a few tenths of an eV or, in the widest, by over 2 eV, so levels may lie further from one edge or both than is given, and one just inside the true gap may be missed. The edges' error also passes into the formation energies of charged states, and of those with a shallow or localised carrier."], "on_the_method": {"known_error": "Twenty donors' levels were 0.15 eV from measured ones on average, but the seven deeper than 0.1 eV were 0.4 off and the worst 1.4; formation energies were 0.5 eV off for Schottky and Frenkel pairs, nearly all in halides, and a like calculation of neutral oxygen vacancies was 0.8 eV off."}}, "run_times": {"this_property": ["Our DFT code, r²SCAN single point (20 atoms, 40 k-points): 22 s on 4 vCPUs (Intel Xeon).", "Our DFT code, HSE06 single point with band energies (20 atoms, 24 k-points, bands at 4 k-points): 3.2 min on 16 vCPUs (Intel Xeon).", "Our DFT code, r²SCAN single point with band energies (20 atoms, 75 k-points, bands at 4 k-points): 43 s on 4 vCPUs (Intel Xeon).", "Our DFT code, r²SCAN DFPT Γ-point phonons, permittivity and Born charges with their ground state (20 atoms, 40 k-points, further k-points of its own for the field's response): 29 s on 16 vCPUs (AMD EPYC).", "pydefect, finite-size charge corrections, 16 runs: 3 to 5 s each on 4 vCPUs (AMD EPYC), summing to 51 s.", "Its runs, timed or not, include those on the perfect crystal, and any on an element, but not those behind its hull of competing phases."]}}